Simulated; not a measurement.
{"formula": "CoFeAlO4", "space_group": "P4_1", "property": "magnetic ground state among collinear orders", "method": {"name": "r²SCAN+U (U = 2.3 eV on Co and 2.5 eV on Fe)", "program": "dft", "known_error": "On oxides and halides with a U in our tests, it told rightly whether a magnet has a net moment or is an antiferromagnet in 158 of 184, missed measured ordered moments by 0.3 μB on average, and gave an order to 10 of 11 that really have none. Its competing phases and elements may have used any of our builds. Put on one zero, their energies agreed within 0.13 meV per atom in nine of ten, but about one magnetic run in fifty ended in another state."}, "notes": ["The moments are spins alone, and a site's is that within a sphere whose radius is about 0.4 of its atom's shortest bond.", "A label such as O2 counts that element's sites, in the structure's order.", "In our tests on oxides, the gap in r²SCAN with a U missed measured ones by 0.5 eV on average, and was about as often too wide as too narrow.", "With a U, an order of the d orbitals can distort a crystal far more than it really does."], "caution": "Some of these results are doubtful; see the notes after them.", "structure": {"cell": {"a": 5.853, "c": 8.244}, "sites": [["Co", "4a", 0.001, 0.2431, 0], ["Fe", "4a", 0.2402, 0.4994, 0.7524], ["Al", "4a", 0.2539, 0.2556, 0.3764], ["O", "4a", 0.0003, 0.2569, 0.2553], ["O", "4a", 0.003, 0.74, 0.2476], ["O", "4a", 0.256, 0.5048, 0.5054], ["O", "4a", 0.2601, 0.498, 0.9967]], "relaxed_in": "r²SCAN+U (U = 2.3 eV on Co and 2.5 eV on Fe)", "starting_structure": "a calculated one from the Open Quantum Materials Database"}, "values": {"magnetic_order": "ferromagnetic", "kind_of_order_is_decided_in_this_method": true, "net_moment_μB_per_formula_unit": 8.0, "magnetisation_T": 1.32, "site_moments_μB": {"Co": 2.63, "Fe": 4.0, "O2": 0.19, "O1": 0.19, "O3": 0.21, "O4": 0.21}, "list_of_orders": [{"order": "parallel spins", "energy_meV_per_magnetic_atom": 0}, {"order": "spins opposed in half of the Co–Co pairs at 2.88 Å and 1/6 of the Co–Fe pairs at 2.93 Å", "energy_meV_per_magnetic_atom": 6.5}, {"order": "spins opposed in half of the Co–Co pairs at 2.88 Å and 1/3 of the Co–Fe pairs at 2.93 Å", "energy_meV_per_magnetic_atom": 8.8}, {"order": "spins opposed in all of the Co–Co pairs at 2.88 Å and 2/3 of the Co–Fe pairs at 2.93 Å", "energy_meV_per_magnetic_atom": 11.6}, {"order": "Co opposed to Fe (spins opposed in none of the Co–Co pairs at 2.88 Å and all of the Co–Fe pairs at 2.93 Å)", "energy_meV_per_magnetic_atom": 29}]}, "measured": ["Measured on CoFeAlO4 (spinel, Fd-3m): saturation moment per atom 0.133 μB (0 K)."], "ground_state": {"method": "r²SCAN+U", "program": "dft", "energy_above_hull_meV_per_atom": 67}, "notes_on_the_results": {"notes": ["By their coarse meshes of k-points, the list's energies can be several meV off.", "The crystal's structure is within 0.1 Å of space group P4_122.", "The crystal's relaxation began in space group P4_122 with 28 atoms in the primitive cell, and didn't keep that symmetry.", "This is the lowest state found from 12 collinear starts. The list's distances and energies, per Co or Fe atom, are from rougher runs with fewer k-points, on the structure relaxed from parallel spins. With the two compared states relaxed and with the full k-points, the best other state lies 6.0 meV per Co or Fe atom higher. The list leaves out further states, from +15.8 up.", "The electrons with a U may settle in several states, and this is the lowest that a search found in this cell. The orbitals with a U have less symmetry than the starting structure, and the atoms were free to follow."]}}